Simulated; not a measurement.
{"formula": "Al2Mo3O12", "space_group": "P2_1/c", "property": "the electronic and static permittivities, Born charges and optical vibrations at Γ", "method": {"name": "the dielectric response, starting from the crystal as relaxed in r²SCAN+rVV10", "program": "our DFT code", "run_in": "r²SCAN+rVV10", "as_run": ["Our DFT code calculated the response to a field by perturbation theory in r²SCAN, and the vibrations at Γ from displacements in r²SCAN+rVV10, for the relaxed crystal."], "by_quantity": ["birefringence: r²SCAN, of the electrons alone, at long wavelengths; in size", "electronic permittivity: r²SCAN", "refractive index: r²SCAN, of the electrons alone, at long wavelengths"], "in_general": "Perturbation theory gives the electronic permittivity and, except in most magnets, the Born charges. Where it can't take the ground state's functional, another stands in. Harmonic vibrations give the ions' part. Against measurements, r²SCAN's electronic permittivity was typically 5% off (HSE06's 2%), at worst 31% high or 66% low, and the top frequency 3%. Across 120 crystals, r²SCAN's static permittivity was typically 4% off below 20, and 21% above. Our DFT code gives the electrons' response and force constants. A repeat uses VASP. Our own scripts take slopes where runs give only forces or Berry phases, impose symmetry and sum rules, find the modes, and apply Gonze and Lee's formulas."}, "notes": ["Our DFT code calculated the response to a field by perturbation theory in r²SCAN, and the vibrations at Γ from displacements in r²SCAN+rVV10, for the relaxed crystal."], "values": {"electronic_permittivity": "3.15 (in r²SCAN)", "static_permittivity": 6.8, "refractive_index": "1.776 (in r²SCAN)", "birefringence": "0.021 (in r²SCAN)", "lowest_optical_vibration_at_Γ_in_cm⁻¹": 33, "highest_vibration_at_Γ_without_the_longitudinal_shift_in_cm⁻¹": 1051, "highest_vibration_at_Γ_with_the_longitudinal_shift_in_cm⁻¹": 1051}, "structure": {"cell": {"a": 15.304, "b": 8.938, "c": 15.25, "beta": 109.42}, "sites": [["Al", "4e", 0.0439, 0.0408, 0.1739], ["Al", "4e", 0.1849, 0.0245, 0.5672], ["Al", "4e", 0.3197, 0.5339, 0.4386], ["Al", "4e", 0.4144, 0.5136, 0.8108], ["Mo", "4e", 0.0197, 0.7452, 0.0168], ["Mo", "4e", 0.1384, 0.1283, 0.777], ["Mo", "4e", 0.2111, 0.6321, 0.8602], ["Mo", "4e", 0.2472, 0.1134, 0.1076], ["Mo", "4e", 0.386, 0.6153, 0.2353], ["Mo", "4e", 0.4878, 0.2473, 0.4948], ["O", "4e", -0.0035, 0.6078, 0.5829], ["O", "4e", 0.0266, 0.6898, 0.4093], ["O", "4e", 0.0524, 0.5012, 0.2798], ["O", "4e", 0.0704, 0.1138, 0.5046], ["O", "4e", 0.0944, 0.1877, 0.2656], ["O", "4e", 0.1241, 0.6558, 0.0793], ["O", "4e", 0.1197, 0.6022, 0.7551], ["O", "4e", 0.1385, 0.0758, 0.1201], ["O", "4e", 0.1739, 0.0917, 0.6809], ["O", "4e", 0.1907, 0.5432, 0.9543], ["O", "4e", 0.2376, 0.1195, 0.8776], ["O", "4e", 0.2275, 0.6737, 0.3779], ["O", "4e", 0.2447, 0.207, 0.559], ["O", "4e", 0.2712, 0.5238, 0.5362], ["O", "4e", 0.2982, 0.5611, 0.1331], ["O", "4e", 0.3144, 0.5608, 0.851], ["O", "4e", 0.3332, 0.1061, 0.2176], ["O", "4e", 0.3659, 0.5504, 0.3363], ["O", "4e", 0.3905, 0.6874, 0.7372], ["O", "4e", 0.4131, 0.1046, 0.999], ["O", "4e", 0.4014, 0.6881, 0.4995], ["O", "4e", 0.4402, 0.1525, 0.3894], ["O", "4e", 0.4912, 0.5388, 0.2344], ["O", "4e", 0.498, 0.6263, 0.91]], "relaxed_in": "r²SCAN+rVV10", "starting_structure": "a measured one from the Crystallography Open Database"}, "notes_on_the_results": {"notes": ["Electronic permittivity ε∞, with the ions held: 3.15 along b, and from 3.12 to 3.19 in the plane of a and c, with a mean of 3.15. Well below the gap and above the vibrations, the mean gives a refractive index of 1.776, and the birefringence is 0.021.", "Born charges in e, as means over directions, with their range over an element's sites: Al +4.23 to +4.45, Mo +3.82 to +4.04, O −1.88 to −1.61.", "Static permittivity, with the ions free and the cell held: 6.88 along b, and from 6.62 to 6.87 in the plane of a and c, with a mean of 6.79. Of the 3.64 that the ions add to the mean, 0.24 comes from the vibration at 440 cm⁻¹ (kinetic energy 63% Al and 30% O). The lowest vibration that adds 0.1 or more is at 380 cm⁻¹ (81% O and 11% Al), and adds 0.16. The polar vibrations' mean frequency, weighted by what each adds and taken over inverse squares, is 363 cm⁻¹. That leaves out those under 100 cm⁻¹, which together add only 0.09.", "Optical vibrations at Γ, without the longitudinal shift, run from 33 to 1051 cm⁻¹, and number 405. The lowest one's kinetic energy is 60% O and 35% Mo, and the highest one's 89% O and 11% Mo. With the field that a long polar wave brings, the highest frequency in any direction is 1051 cm⁻¹."]}, "run_times": {"this_calculation": ["Our DFT code, r²SCAN+rVV10 finite-difference Γ-point phonons with their ground state (136 atoms, 9 k-points): 4.4 h on 16 vCPUs (Intel Xeon).", "Our DFT code, r²SCAN DFPT permittivity and Born charges with their ground state (136 atoms, 9 k-points, further k-points of its own for the field's response): 2.7 min on 16 vCPUs (AMD EPYC).", "Together these used 71 vCPU-hours."]}}